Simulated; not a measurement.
{"formula": "Ba2Nd2Co4O11", "space_group": "P2/m", "property": "phonon spectrum", "method": {"name": "harmonic phonons by finite displacements in r²SCAN+U", "program": "Our DFT code for the forces and phonopy 4.13 for the interpolation, with our own scripts for the force constants and sums", "known_error": "In our tests of r²SCAN, 11 of 136 crystals with a measured structure had an imaginary mode, and in 7 crystals whose lowest mode was at 20i to 73i cm⁻¹, VASP's lay within 9 cm⁻¹ of it."}, "notes": ["The force constants are from frozen waves at 8 distinct wavevectors, on a superlattice that is at least 7 Å across.", "Its magnetic state has less symmetry than its space group, as has any distortion that comes with it, which can split modes, and where it makes two kinds of one named point, the softer is listed.", "The electrons are smeared by 0.15 eV, which weakens any anomaly that comes from the Fermi surface.", "The zone's boundary is listed only where a wave doubles the cell.", "r²SCAN can invent an imaginary mode in a magnetic metal: in our test it gave a stable ferromagnet (hcp Co) a large one, in two programs.", "The k-points can move a metal's low modes far: in our tests a denser mesh raised one by half in one metal, and made a large imaginary one real in another.", "The dispersion's lines are in the reciprocal axes of the conventional cell, and run from Γ up to the wave that doubles the primitive cell. A point with * is interpolated, which is least sure for the lowest branches, and can make a real mode imaginary. On a superlattice under 10 Å across, a low mode with * can be off by half or more, as one was in our test of HfVGe.", "A negative frequency is an imaginary one.", "Wavevectors q are in the reciprocal axes of the conventional cell.", "Our tests of these vibrations against measurement had no crystal with a partly filled 4f shell in the core.", "The remaining notes are on the crystal's structure and ground state.", "A real form can lie above another if it is made at high pressure or temperature. DFT can also misrank two forms, as r²SCAN puts rutile above anatase, and hcp Co above bcc.", "Nd is calculated as trivalent, with its 4f electrons held in the core, so their moment and levels are left out. Its PAW file is pslibrary's, regenerated with an added f projector that was set by agreement with VASP.", "r²SCAN+U can choose the wrong magnetic order, or give one to a crystal that really has none.", "With a U, an order of the d orbitals can distort a crystal far more than it really does."], "caution": "Some of these results are doubtful; see the notes after them.", "values": {"has_imaginary_modes": null, "most_imaginary_frequency_cm-1": null, "most_imaginary_at": null, "highest_frequency_cm-1": null, "optical_frequencies_at_gamma_cm-1": null, "frequencies_at_zone_boundary_cm-1": null, "dispersion_cm-1": null, "density_of_states": null, "mean_frequency_cm-1": null, "zero_point_energy_meV_per_atom": null, "vibrational_entropy_J_per_K_mol_atoms": null, "isochoric_heat_capacity_J_per_K_mol_atoms": null}, "structure": {"cell": {"a": 7.672, "b": 3.935, "c": 7.871, "beta": 90.18}, "sites": [["Ba", "2m", 0.0002, 0, 0.7511], ["Nd", "2m", 0.4982, 0, 0.7699], ["Co", "2n", 0.2513, 0.5, 0.001], ["Co", "2n", 0.2535, 0.5, 0.4991], ["O", "1b", 0, 0.5, 0], ["O", "1e", 0.5, 0.5, 0], ["O", "1f", 0, 0.5, 0.5], ["O", "2m", 0.2691, 0, 0.9998], ["O", "2m", 0.3021, 0, 0.5011], ["O", "2n", 0.2937, 0.5, 0.7278], ["O", "2n", 0.2989, 0.5, 0.2731]], "relaxed_in": "r²SCAN+U (U = 2.3 eV on Co)", "starting_structure": "a measured one from the Crystallography Open Database"}, "ground_state": {"method": "r²SCAN+U", "program": "our DFT code", "energy_above_hull_meV_per_atom": 17, "magnetic_order_without_4f_moments": "antiferromagnetic"}, "notes_on_the_results": {"notes": ["Those differ slightly, which adds to the error of any difference between the runs, and can by itself fail a check.", "The imaginary modes weren't calculated again with more k-points, although too few can make one where the bands are steep.", "There are imaginary modes at 4 of the 8 wavevectors that were calculated. The lowest calculated mode is 339i cm⁻¹ at q = (0, 1/2, 1/2). It has 92% of its kinetic energy on O. O moves furthest. So the crystal, as calculated, would distort at 0 K. But the noise in the force constants is put at 0.82 eV/Å², far above the usual. With a Hubbard U that can mean that the slightest shifts rearrange the electrons, so that the forces aren't proportional to them. The size of that frequency then means little.", "The sums over the modes don't count as values, since they need every mode to be real. With every imaginary mode, which is 2.4% of all, taken as a real one of the same size, the sums over the zone give a mean frequency of 277 cm⁻¹, a zero-point energy of 51.4 meV per atom, and at 298 K an entropy of 24.3 and a heat capacity of 21.0 J/(K·mol of atoms).", "With a Hubbard U, so large an imaginary mode, beside unusually noisy force constants, may mean that the electrons' calculated state is itself unstable, or nearly so, to an order of charges or orbitals that its cell or symmetry leaves out. It then doesn't show that the real crystal distorts. So none of its frequencies counts as a value.", "It's calculated as a metal, without LO–TO splitting, so if the real crystal has a gap, the top of each band of modes may be too low.", "The forces are those of its calculated antiferromagnetic order at 0 K.", "Its d or f orbitals are ordered, and how its modes split depends on which of their states the search found.", "The remaining notes are on the crystal's structure and ground state.", "The crystal's structure is within 0.1 Å of space group Pmmm.", "The crystal's relaxation began in space group Pmmm with 19 atoms in the primitive cell, and didn't keep that symmetry.", "Another structure of this formula, one from the Materials Project in space group I4/mmm, lies 9 meV per atom below the crystal.", "The crystal comes out as a metal with its U, which suits insulators: a U favours moments, and an order of charges or orbitals that would open a gap can be missed."]}, "run_times": {"this_property": ["Our DFT code, r²SCAN+U single point, 256 runs (spin-polarised): from 1.9 min (38 atoms, 96 k-points) to 42 min (76 atoms, 48 k-points) on 16 vCPUs, summing to 42 h.", "Our DFT code, r²SCAN+U single point, with its SCF unconverged, 18 runs (76 atoms, 48 k-points, spin-polarised): 49 min to 2.3 h each on 16 vCPUs (AMD EPYC), summing to 28 h.", "Our DFT code, r²SCAN+U single point, 9 runs (76 atoms, 48 k-points, spin-polarised): 2.2 to 9.4 h each on 32 vCPUs (Intel Xeon), summing to 43 h.", "phonopy, phonon spectrum and thermal properties from given force constants (19 atoms): 3 s on 4 vCPUs (AMD EPYC).", "phonopy, phonon density of states from given force constants (19 atoms): 2 s on 4 vCPUs (AMD EPYC).", "phonopy, phonon dispersion from given force constants (19 atoms): 2 s on 4 vCPUs (AMD EPYC).", "Together these used 2473 vCPU-hours."]}}